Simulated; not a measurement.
{"formula": "La2IrAu3Ga4", "space_group": "P-4m2", "property": "orbital make-up of the electronic states", "method": {"name": "r²SCAN, with Löwdin's projections of the states", "program": "our DFT code", "known_error": "In our tests on 61 crystals, our DFT code and VASP agreed within 0.05 eV on a centre and 1 point on a share nine times in ten, but another choice of orbitals often changes a share by 10 to 60% of itself, and typically moves a centre by 0.1 eV, or by 0.3 for an early metal's d and 0.7 for a metal's p."}, "notes": ["Our DFT code projects the states on free atoms' orbitals, made orthogonal by Löwdin's method, and our own script averages over energy, so counts and shares are approximate.", "A shell's centre is the mean energy of the middle 80% of its filled states, over all its element's atoms, and its marks are the means around their 10% and 90% points. Its count includes its share of the bonds, so a formally empty shell has one too.", "Energies are from the Fermi level, and states are counted down to −12 eV, or −17 for La 5d, Ga 4s and Ga 4p. A shell may have gaps between its marks, so its centre is a mean and needn't be a level. Weight in a distant band can pull a mark far out, and the centre too.", "Densities of states are of both spins, and are converged to about 5%, except beside narrow peaks and in dips. Those at the Fermi level are averaged over about 0.1 eV, so beside a steep edge they take in its tail.", "The rest of the states lies in shells that aren't named, such as most elements' outer s, or in no orbital, as between the atoms. Most metals' empty p shells aren't projected on, so their neighbours' counts and shares take in part of that weight.", "The d shell of La is wide enough to take in part of the neighbours' states, so its weight in the filled states and at the Fermi level can be too high.", "The f shell of La is empty in the free atom, so its count is mixed in from other states, and its weight in the filled states and at the Fermi level depends much on the projection.", "These states are calculated without spin–orbit coupling, which would split Au 5d and Ir 5d."], "structure": {"cell": {"a": 4.381, "c": 10.561}, "sites": [["La", "2g", 0, 0.5, 0.249], ["Ir", "1a", 0, 0, 0], ["Au", "1b", 0.5, 0.5, 0], ["Au", "2g", 0, 0.5, 0.6347], ["Ga", "1c", 0.5, 0.5, 0.5], ["Ga", "1d", 0, 0, 0.5], ["Ga", "2g", 0, 0.5, 0.8762]], "relaxed_in": "r²SCAN", "starting_structure": "a calculated one from the Alexandria database"}, "values": {"filled_shells": {"La 5d": {"electrons_per_atom": 2.1, "centre_eV": -2.65, "lower_mark_eV": -7.2, "upper_mark_eV": -0.3}, "La 4f": {"electrons_per_atom": 0.2, "centre_eV": -1.97, "lower_mark_eV": -5.6, "upper_mark_eV": -0.2}, "Ir 5d": {"electrons_per_atom": 8.1, "centre_eV": -2.49, "lower_mark_eV": -4.4, "upper_mark_eV": -1.0}, "Au 5d": {"electrons_per_atom": 9.5, "centre_eV": -5.38, "lower_mark_eV": -6.4, "upper_mark_eV": -4.0}, "Ga 4s": {"electrons_per_atom": 1.2, "centre_eV": -6.74, "lower_mark_eV": -9.2, "upper_mark_eV": -2.0}, "Ga 4p": {"electrons_per_atom": 2.3, "centre_eV": -3.19, "lower_mark_eV": -6.8, "upper_mark_eV": -0.5}}, "states_at_the_fermi_level_per_eV_per_atom": 0.48, "mean_states_per_eV_per_atom_in_ranges_from_the_fermi_level": {"−1.5 to 0 eV": 0.51, "−0.3 to 0 eV": 0.52, "0 to 0.3 eV": 0.51, "0 to 1.5 eV": 0.45}, "shares_at_the_fermi_level_percent": {"Ga 4p": 31, "La 5d": 31, "Ir 5d": 17, "Au 5d": 7, "La 4f": 3, "Ga 4s": 3, "the rest": 8}, "states_at_the_fermi_level_per_eV_per_atom_of_its_element": {"La 5d": 0.74, "La 4f": 0.078, "Ir 5d": 0.83, "Au 5d": 0.11, "Ga 4s": 0.033, "Ga 4p": 0.38}}, "ground_state": {"method": "r²SCAN", "program": "our DFT code", "energy_above_hull_meV_per_atom": 38, "magnetic_order": "none"}, "notes_on_the_results": {"notes": ["Within 1.5 eV of the Fermi level the density of states, per eV and atom and averaged over about 0.1 eV, is highest (0.63) at +0.35 eV. Within 1.5 eV of the Fermi level it is lowest (0.37) at +1.00 eV."]}, "run_times": {"this_property": ["Our DFT code, r²SCAN single point with density of states (10 atoms, 256 k-points, 1,575-point k-mesh for the density of states): 35 s on 16 vCPUs (AMD EPYC)."]}}